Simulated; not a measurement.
{"formula": "NiPt6Al2", "space_group": "Fmmm", "property": "relaxed structure and formation energy", "method": {"name": "r²SCAN", "program": "our DFT code", "known_error": "On magnetic metals in our tests, it missed measured formation enthalpies by 0.08 eV per atom and volumes by 2% on average. Its competing phases and elements may have used any of our builds. Put on one zero, their energies agreed within 0.13 meV per atom in nine of ten, but about one magnetic run in fifty ended in another state."}, "notes": ["A learned potential took the relaxation's first steps, and DFT finished it. No distortion of lower symmetry was looked for, except any that an order of spins or orbitals brings, so the crystal may be unstable against one.", "The values with spin–orbit coupling rest on a further run, with no atom moved and the spins started along c. All the others leave it out. In our tests on six compounds, our DFT code and VASP differed by 0.01 eV per atom on average in the coupling's effect on the formation energy.", "The hull is built from a list of measured and predicted phases of these elements, in the same method. Most of those were relaxed by a learned potential and then loosely by DFT, which in a few left the potential's cell as it was.", "In our tests the cohesive energies of 22 transition metals missed by 0.4 eV per atom on average, and a compound carries its elements' errors in proportion.", "The states at the Fermi level are averaged over about 0.1 eV.", "A label such as Pt1 counts that element's sites, in the structure's order.", "The formation energy is relative to ferromagnetic fcc Ni, fcc Pt and fcc Al.", "Our list of phases has no other structure of this formula, so none was compared.", "r²SCAN can give a metal moments that are too large, or that the real one lacks, and can choose the wrong order."], "values": {"formation_energy_eV_per_atom": -0.661, "energy_above_hull_meV_per_atom": 5, "cohesive_energy_eV_per_atom": 5.76, "band_gap_eV": 0.0, "states_at_fermi_level_per_eV_per_atom": 0.55, "unenhanced_sommerfeld_coefficient_mJ_per_K2_per_mol_of_atoms": 1.3, "density_g_per_cm3": 16.62, "volume_Å3_per_atom": 14.25, "magnetic_order": "antiferromagnetic", "kind_of_order_is_decided_in_this_method": true, "net_moment_μB_per_formula_unit": 0.0, "formation_energy_with_spin_orbit_eV_per_atom": -0.632, "band_gap_with_spin_orbit_eV": 0.0, "states_at_fermi_level_with_spin_orbit_per_eV_per_atom": 0.58, "dimensions_of_bonding": 3, "is_polar": false, "nearest_neighbours_Å": {"Pt–Al": 2.56, "Ni–Pt": 2.61}, "neighbours": {"Ni": "8 Pt (4 at 2.61 and 4 at 2.64 Å) and 4 Al at 2.70 Å [cuboctahedron]", "Pt1": "2 Al at 2.56 Å, 2 Ni at 2.64 Å and 8 Pt (4 at 2.79, 2 at 2.82 and 2 at 2.89 Å) [cuboctahedron]", "Pt2": "3 Al (2 at 2.60 and 1 at 2.66 Å), 1 Ni at 2.61 Å and 8 Pt at 2.75 to 2.92 Å [cuboctahedron]", "Al": "8 Pt (2 at 2.56, 4 at 2.60 and 2 at 2.66 Å), 2 Ni at 2.70 Å and 2 Al at 2.92 Å [cuboctahedron]"}, "shortest_distances_of_other_pairs_Å": {"Ni–Ni": 3.92}, "lowest_mixture_of_other_formulas": [{"formula": "Pt3Al", "space_group": "P4/mbm", "share_of_atoms": 0.444, "formation_energy_eV_per_atom": -0.736, "structure_is_from": "the Materials Project"}, {"formula": "NiPt4Al", "space_group": "Cmmm", "share_of_atoms": 0.333, "formation_energy_eV_per_atom": -0.541, "structure_is_by_analogy": true}, {"formula": "Pt2NiAl", "space_group": "P4/mmm", "share_of_atoms": 0.222, "formation_energy_eV_per_atom": -0.711, "structure_is_from": "Alexandria"}], "energy_above_that_mixture_meV_per_atom": 5}, "structure": {"cell": {"a": 3.918, "b": 11.129, "c": 11.764}, "sites": [["Ni", "4a", 0, 0, 0], ["Pt", "8h", 0, 0.3413, 0], ["Pt", "16m", 0, 0.1526, 0.1682], ["Al", "8i", 0, 0, 0.3423]], "relaxed_in": "r²SCAN", "before_relaxation": {"source": "a calculated one from the Alexandria database", "space_group": "Fmmm", "cell": {"a": 3.947, "b": 11.225, "c": 11.88}, "sites": [["Ni", "4a", 0, 0, 0], ["Pt", "8h", 0, 0.3402, 0], ["Pt", "16m", 0, 0.1525, 0.1685], ["Al", "8i", 0, 0, 0.3438]]}}, "notes_on_the_results": {"notes": ["The relaxed crystal is itself among the listed phases, one from Alexandria."]}, "run_times": {"relaxation_and_ground_state": ["The learned potential PET-OMat, first guess at the structure, which DFT may not use (9 atoms): 7 s on 4 vCPUs (Intel Xeon).", "Our DFT code, r²SCAN single point, 4 runs (9 atoms): from 11 s (81 k-points, spin-polarised) to 20 s (375 k-points, spin-polarised, light settings) on 4 vCPUs (AMD EPYC), summing to 60 s.", "Our DFT code, r²SCAN single point, 6 runs (spin-polarised): from 13 s to 32 s (both of those: 18 atoms, 180 k-points, light settings) on 16 vCPUs (AMD EPYC), summing to 1.9 min.", "Our DFT code, r²SCAN relaxation, 4 runs (spin-polarised): from 14 s (9 atoms, 375 k-points, 5 steps) to 29 s (18 atoms, 324 k-points, 4 steps) on 16 vCPUs (AMD EPYC), summing to 87 s.", "Our DFT code, r²SCAN single point with band energies (18 atoms, 324 k-points, bands at 147 k-points, spin-polarised): 51 s on 16 vCPUs (AMD EPYC).", "Our DFT code, r²SCAN single point with density of states (18 atoms, 96 k-points, 768-point k-mesh for the density of states, spin-polarised): 29 s on 16 vCPUs (AMD EPYC).", "Our DFT code, r²SCAN+SOC single point with density of states (18 atoms, 96 k-points, 768-point k-mesh for the density of states): 2.0 min on 16 vCPUs (AMD EPYC).", "Together these used 1.8 vCPU-hours."]}}